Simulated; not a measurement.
{"formula": "SrNpN3", "space_group": "C2/m", "property": "spin–orbit splittings at the band edges", "method": {"name": "r²SCAN with spin–orbit coupling", "program": "dft", "known_error": "In our tests on 11 semiconductors with no atom heavier than tellurium, r²SCAN's split-off energies were typically 5% under the measured ones (in Carrier and Wei, arXiv:cond-mat/0403409), while its gaps are usually too narrow, and its spin splittings have had only one test against measurement (Sakano et al., arXiv:1205.3005)."}, "notes": ["The bands, and so the gap, were made self-consistent with spin–orbit coupling, with no atom moved.", "The crystal has an inversion, which with time reversal keeps every level twofold, so no band's spins are split.", "Coordinates of k are in the reciprocal axes of the conventional cell.", "The remaining notes are on the crystal's structure and ground state.", "The ground state's two gaps alone don't show whether spin–orbit coupling has inverted the bands.", "With spin–orbit coupling a gap in r²SCAN is usually too narrow, unless the bands are inverted, so it needn't be nearer the real one than the gap without."], "caution": "Some of these results are doubtful; see the notes after them.", "structure": {"cell": {"a": 10.182, "b": 5.916, "c": 5.962, "beta": 124.17}, "sites": [["Sr", "4i", 0.2479, 0, 0.7425], ["Np", "2a", 0, 0, 0], ["Np", "2d", 0, 0.5, 0.5], ["N", "4i", 0.219, 0, 0.1649], ["N", "8j", 0.0292, 0.2645, 0.2956]], "relaxed_in": "r²SCAN", "starting_structure": "a calculated one from the Alexandria database"}, "values": {"r²SCAN_gap_without_the_coupling_eV": 0.38, "r²SCAN_gap_with_the_coupling_eV": 0.21, "valence_top_at": "Γ", "conduction_bottom_at": "near k = (0.42, 0, −0.01)", "valence_spin_splitting_meV": 0, "valence_spin_splitting_coefficient_α_eV_Å": 0, "conduction_spin_splitting_meV": 0, "conduction_spin_splitting_coefficient_α_eV_Å": 0}, "ground_state": {"method": "r²SCAN", "program": "dft", "energy_above_hull_meV_per_atom": 22, "magnetic_order": "none"}, "notes_on_the_results": {"notes": ["In so narrow a gap the coupling may have inverted the bands, which this calculation doesn't check.", "Without the coupling, the conduction edge at Γ has three levels within 243 meV. With it, the second pair of levels there lies 116 meV higher than the first, and the third 410 meV higher. The closest fit to one threefold level has a split-off energy of 312 meV, with the reverse of the coupling's sign in p orbitals. That doesn't count as a value, since they may be unrelated f levels of Np.", "Without the coupling, the valence edge isn't a threefold level that lies clear of the other bands, so it gets no split-off energy.", "The remaining notes are on the crystal's structure and ground state.", "In r²SCAN, a gap as narrow as this crystal's is often half the real one, or less."]}, "run_times": {"this_property": ["r²SCAN+SOC single point with band energies (10 atoms, 5×5×5 k-mesh, with a search for the band edges over many further k-points): 59 s on 16 vCPUs (AMD EPYC)."]}}